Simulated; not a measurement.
{"formula": "TiMnRh6", "space_group": "P4/mmm", "property": "magnetocrystalline anisotropy and orbital moments", "method": {"name": "r²SCAN with spin–orbit coupling, in the projected form, by second variation, summed by tetrahedra", "program": "dft", "known_error": "On 20 ferromagnetic metals in our tests, given their measured structures and orders, it had the measured easy direction for 16 and the anisotropy constant within a factor of two for 10, but another order can reverse its sign. r²SCAN has no unique form for spins that can tilt. On 60 random magnets with small cells, in the DFT code but with smearing, older PAW data and coarser k-meshes, the spin–orbit part in its multicollinear form, which we trust less, differed from the projected form's by a median of 21%, and had the other sign for 6. In the projected form, second variation came within 10% of self-consistent runs for 56 of the 58 of those that had both."}, "notes": ["The anisotropy is for 0 K, and includes the dipolar energy. We haven't tested the orbital moments against measurements.", "An element's sites are numbered as they come in the structure.", "The remaining notes are on the crystal's structure and ground state.", "r²SCAN can give a metal moments that are too large, or that the real one lacks, and can choose the wrong order."], "structure": {"cell": {"a": 5.392, "c": 3.816}, "sites": [["Ti", "1a", 0, 0, 0], ["Mn", "1c", 0.5, 0.5, 0], ["Rh", "2f", 0, 0.5, 0], ["Rh", "4k", 0.2502, 0.2502, 0.5]], "relaxed_in": "r²SCAN", "starting_structure": "a calculated one from the Alexandria database"}, "values": {"anisotropy_constant_MJ_per_m3": -0.81, "anisotropy_energy_meV_per_magnetic_atom": -0.56, "easy_plane_at_right_angles_to": "c", "direction_is_clear_of_the_k_point_error": true, "orbital_moments_μB": {"spins along c": {"Mn": 0.019, "Rh2": -0.003}, "spins along a": {"Mn": 0.018, "Rh2": -0.001}}}, "ground_state": {"method": "r²SCAN", "program": "dft", "energy_above_hull_meV_per_atom": 4, "magnetic_order": "antiferromagnetic"}, "notes_on_the_results": {"notes": ["In the calculated order, spins are parallel out to 3.82 Å, and opposed in all of the Mn–Mn pairs at 5.39 Å and in all at 6.61 Å. The real crystal's pattern can be another.", "Spin–orbit coupling is added to the collinear state by second variation. In r²SCAN the spin moments within atomic spheres are Mn ±3.78, Rh2 ±0.06 μB.", "The spins lie in the plane at right angles to c. Along c they cost 0.56 meV per magnetic atom more, so K = −0.81 MJ/m³, to within about 0.06 from the k-points and how they are summed.", "In meV per magnetic atom, the energy along a less that along c is made of −0.53 from spin–orbit coupling in second variation with smearing, −0.08 from removing the smearing and +0.05 from the dipolar fields between the atoms (without a sample's shape). Half the change in each element's spin–orbit energy is Ti +0.02, Mn −0.04, Rh −0.53. That splits what two elements cause together equally between them, and would add up to the first part if second order were exact.", "Orbital moments are means over a site's atoms, projected on orthogonalised (Löwdin) atomic orbitals, in second variation, and positive where parallel to the atom's spin.", "The dipolar part is summed over the spin density of the run without spin–orbit coupling. It leaves out each atom's field on itself, taking an atom to be all the points that lie nearest to it.", "In its projected form, r²SCAN sees the spin density only along the direction that is being tested, so a tilt of the spins away from that direction has no exchange field.", "The finest k-mesh has 6,750 points. The directions' energies are summed on it by tetrahedra, which have no smearing but converge more slowly with the k-mesh. The density, the spin and orbital moments and the elements' shares have a Gaussian smearing of 0.1 eV. The PAW data and the cutoff, of 528 eV, are the defaults of the DFT code."]}, "run_times": {"this_property": ["r²SCAN single point (16 atoms, 250 k-points, spin-polarised): 56 s on 8 vCPUs (Intel Xeon).", "NumPy and SciPy, dipolar sum over the spin density: 18 s on 8 vCPUs (Intel Xeon).", "r²SCAN single point with force-theorem magnetic anisotropy, continued from the converged state, 2 runs (16 atoms, 250 k-points, spin-polarised): 17 min (2,000-point k-mesh for the non-self-consistent bands) and 37 min (6,750-point k-mesh for the non-self-consistent bands) on 8 vCPUs (Intel Xeon).", "Together these used 7.4 vCPU-hours."]}}